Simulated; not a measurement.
{"formula": "AgAl(SO4)2", "space_group": "C2/m", "property": "Seebeck coefficient against doping and temperature", "of": {"carriers": "electrons"}, "method": {"name": "Boltzmann equation at a constant relaxation time, on HSE06's bands with spin–orbit coupling, as our own script fitted them to its levels and r²SCAN's", "program": "The DFT code and BoltzTraP2 26.3.1", "known_error": "In our only tests with gaps over 1 eV in r²SCAN, on three oxides and TiCoSb, whose gaps reach 2.2 eV, it fell short of all 14 measured coefficients, typically by a third."}, "notes": ["BoltzTraP2 interpolated the bands from 239 k-points that symmetry leaves distinct, and misses further points near the edges by about 1 meV.", "Each mass is that of one parabolic band with as many electrons and the same conductivity or Seebeck coefficient.", "The values without an axis are for grains of all orientations side by side. In so low a symmetry the axes are the conductivity's principal ones, which are found anew at each doping and temperature.", "While one sign of carrier conducts, the coefficient depends on how the relaxation time changes with energy, and not on its length. The second set of values has scattering in proportion to the density of states, which in doped crystals missed measurements by more, nearly always falling short, and sometimes had the wrong sign.", "The highest power factor is sought among the dopings of 10¹⁷ to 10²¹ per cm³ that give the coefficient the carriers' own sign, and leave the Fermi level within 0.5 eV of the gap.", "Doping only moves the Fermi level in the static crystal's bands, which is crude at 10²¹ per cm³. Phonon drag and polarons are left out, and whether the crystal can be so doped or so heated isn't calculated.", "The remaining notes are on the crystal's structure and ground state.", "r²SCAN puts Cu's and Ag's filled d levels too high, so such a compound's gap is typically 0.8 to 1.5 eV too narrow, and can close."], "caution": "Some of these results are doubtful; see the notes after them.", "structure": {"cell": {"a": 7.917, "b": 5.048, "c": 7.249, "beta": 88.93}, "sites": [["Ag", "2a", 0, 0, 0], ["Al", "2c", 0, 0, 0.5], ["S", "4i", 0.3564, 0, 0.29], ["O", "4i", 0.2275, 0, 0.4394], ["O", "4i", 0.2888, 0, 0.1065], ["O", "8j", 0.0347, 0.2613, 0.6851]], "relaxed_in": "r²SCAN", "starting_structure": "a calculated one, made by putting other elements into a structure from the Materials Project or the Crystallography Open Database and relaxing it with the learned potential PET-OMat"}, "values": {"net_doping_per_cm3": [1e+18, 1e+19, 1e+20, 1e+21], "seebeck_coefficient_microvolt_per_K": {"300 K": [-429, -236, -82, null], "600 K": [-519, -323, -143, null], "900 K": [-572, -375, -188, -53]}, "seebeck_coefficient_with_scattering_by_density_of_states_microvolt_per_K": {"300 K": [-378, -191, -53, null], "600 K": [-468, -274, -101, null], "900 K": [-519, -322, -138, -9]}, "seebeck_coefficient_by_axis_microvolt_per_K": {"best conducting": {"300 K": [-428, -236, -82, null], "600 K": [-520, -324, -145, null], "900 K": [-575, -378, -191, -66]}, "second": {"300 K": [-429, -237, -81, null], "600 K": [-518, -322, -142, null], "900 K": [-570, -373, -185, -54]}, "third": {"300 K": [-429, -236, -81, null], "600 K": [-519, -323, -143, null], "900 K": [-572, -374, -186, -35]}}, "conductivity_over_relaxation_time_1e18_per_ohm_m_s": {"300 K": [0.046, 0.45, 4.3, null], "600 K": [0.044, 0.44, 4.2, null], "900 K": [0.042, 0.42, 4.0, 30]}, "conductivity_over_relaxation_time_by_axis_1e18_per_ohm_m_s": {"best conducting": {"300 K": [0.048, 0.47, 4.5, null], "600 K": [0.045, 0.45, 4.4, null], "900 K": [0.044, 0.44, 4.3, 35]}, "second": {"300 K": [0.047, 0.47, 4.5, null], "600 K": [0.045, 0.45, 4.3, null], "900 K": [0.043, 0.43, 4.1, 30]}, "third": {"300 K": [0.042, 0.42, 4.0, null], "600 K": [0.04, 0.4, 3.9, null], "900 K": [0.038, 0.38, 3.7, 25]}}, "fermi_level_above_the_conduction_band_bottom_eV": {"300 K": [-0.06, 0.0, 0.12, null], "600 K": [-0.18, -0.06, 0.1, null], "900 K": [-0.32, -0.14, 0.07, 0.49]}, "conductivity_mass_in_electron_masses": {"300 K": [0.62, 0.62, 0.65, null], "600 K": [0.64, 0.65, 0.67, null], "900 K": [0.68, 0.68, 0.7, 0.94]}, "seebeck_mass_in_electron_masses": {"300 K": [0.6, 0.61, 0.61, null], "600 K": [0.61, 0.61, 0.62, null], "900 K": [0.61, 0.62, 0.62, 0.6]}, "highest_power_factor_over_relaxation_time_1e10_W_per_m_K2_s": {"300 K": 3.2, "600 K": 8.6, "900 K": 15}, "doping_at_that_power_factor_per_cm3": {"300 K": 4e+19, "600 K": 1e+20, "900 K": 2e+20}, "seebeck_coefficient_at_that_power_factor_microvolt_per_K": {"300 K": -132, "600 K": -136, "900 K": -144}, "gap_of_these_bands_eV": 5.53}, "ground_state": {"method": "r²SCAN", "program": "dft", "energy_above_hull_meV_per_atom": 5, "magnetic_order": "none"}, "notes_on_the_results": {"notes": ["The bands are r²SCAN's, corrected by a fit to HSE06's own levels at 51 k-points. Near the edges the fit misses a point that is left out of it by about 1 meV, on average.", "The bands have a gap of 5.53 eV, against a gap of 4.05 eV in r²SCAN with spin–orbit coupling.", "Within 0.3 eV of their bottom, the conduction bands have minima at Γ (one valley).", "A null Seebeck coefficient at one doping is where the Fermi level would lie over 0.5 eV beyond the gap, which wasn't calculated."]}, "run_times": {"this_property": ["r²SCAN+SOC single point with band energies, 6 runs (12 atoms, 60 k-points): from 8 s (bands at 13 k-points) to 26 s (bands at 125 k-points) on 16 vCPUs (AMD EPYC), summing to 77 s.", "Gaussian-process model of a hybrid's correction to the bands, 3 runs: 1 s each on 4 vCPUs (AMD EPYC), summing to 3 s.", "HSE06+SOC single point with band energies, 2 runs (12 atoms, 36 k-points, light settings): 53 s (bands at 21 k-points) and 55 s (bands at 17 k-points) on 16 vCPUs (AMD EPYC).", "BoltzTraP2, band interpolation and Boltzmann transport (12 atoms, 7 bands, 239 irreducible k-points): 6 s on 4 vCPUs (AMD EPYC).", "BoltzTraP2, band interpolation and search for valleys (12 atoms, 7 bands, 239 irreducible k-points): 3 s on 4 vCPUs (AMD EPYC).", "Together these used 50 vCPU-minutes."]}}